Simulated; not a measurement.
{"material": "amorphous Ho₀.₉Ti₀.₁O₁.₅₅ on Ge", "family": "amorphous insulators on silicon, germanium and other cubic channels", "design": {"channel": "Ge", "host": "Ho", "guest": "Ti", "share": 0.1, "nitrogen": 0}, "what": "one periodic stack of amorphous Ho₀.₉Ti₀.₁O₁.₅₅ and Ge(001), with two interfaces", "formula": "Ho42Ti5Ge88O89", "method": "A stack is periodic, with two abrupt interfaces on Ge(001), and has no native oxide, interlayer, hydrogen or fixed charge. The insulator has just enough extra anions to take the electrons of the faces' cut bonds. The insulator was melted and quenched between the faces by the learned potential PET-MAD, with every mass set to 25 u, under restraints that keep the channel whole, its back bonds free of anions, the anions apart and the film unpolarised. Then r²SCAN relaxed it for up to about eight steps at one k-point, with the channel's inner planes held, and lined up the two sides by the potentials at their atoms. The insulator's edges are medians over 6 cells of the glass alone, which PET-MAD quenched and r²SCAN relaxed. They are from PBE0 with 1/ε∞ of exact exchange, in one snapshot of PET-MAD's zero-point and 300 K vibrations. The channel's edges are HSE06's at r²SCAN's lattice, with the valence edge raised as spin–orbit coupling raises r²SCAN's. The code is our DFT code, but for the channel's lattice and spin–orbit shift and the glass's ε∞, which are VASP's.", "check_against_measurements": {"summary": "This method failed its check, against internal photoemission from one group on 12 channels and photoemission from seven groups on silicon. Between channels, a change in the insulator's conduction edge over the channel's valence edge was 0.68 eV off (root mean square), where 0.5 was allowed and predicting no change gives 0.70. A change of insulator was 0.69 eV off for electrons, against 0.64, and 0.87 for holes, against 0.92. Without silica, both were about twice as far off as predicting no change. Against internal photoemission, the conduction edges of insulators other than silica lay 0.5 eV too low on silicon, on average, and 0.5 eV too high on germanium. Barriers for holes were 0.7 eV too high on average, and Al₂O₃'s and HfO₂'s on silicon 0.9 to 2.3 eV too high. Nine of the alloy channels weren't compared, SiGe among them. The channel's gap, which the barrier for electrons subtracts, is unchecked, as are the density, the permittivity and the bonds.", "properties": {}}, "known_limit": "Where our DFT code holds a lanthanide's 4f shell in the core, it uses pslibrary's PAW files with an added f projector. That projector was set by agreement with VASP, so a repeat in VASP isn't wholly independent.", "caveats": ["The potential feels no long-range field, and it sets where the ions near the interface end up, and so the interface's dipole. Melting eight pairs again in r²SCAN moved their mean barriers by up to 0.7 eV, and the standard errors leave that out.", "A stack has a gap if r²SCAN gives it over 0.3 eV at its one k-point. The others are averaged in, and the mean is unsound if they are the majority.", "The learned potential treated Ho as Y. DFT has Ho with its 4f shell in the core, so the edges leave out any 4f levels.", "By our own rule, a cell is partly crystallised if its cations' strongest Bragg peak is over half a perfect crystal's. Glassy ones have 0.15 to 0.4 of it, and some lie between.", "The hybrid's gaps of these glasses can miss those of real films by about 2 eV either way. Silica's is 9.9 eV against a measured 8.9 (Afanas'ev and Stesmans, 2000)."], "this_stack": {"electron_barrier_ev": 2.698, "hole_barrier_ev": 2.441, "r2scan_gap_at_one_k_point_ev": 0.808}, "mean_of_all_stacks": {"electron_barrier_ev": 2.555, "hole_barrier_ev": 2.584, "percent_with_a_gap": 90.0}, "partly_crystallised": false, "strongest_bragg_peak_of_the_cations": 0.402, "mean_atom_of_the_channel_faces": {"bonds_to_insulator_anions": 2.062, "bonds_to_insulator_cations": 0.0, "bonds_along_the_face": 0.0, "share_with_under_four_bonds": 0.0}, "largest_force_left_ev_angstrom": 0.356, "quench_ps": 13.8, "structure_from_learned_potential": {"lattice_angstrom": [[11.361, 0.0, 0.0], [0.0, 11.361, 0.0], [0.0, 0.0, 31.336]], "sites_fractional": [["Ge", 0.0325, 0.0229, 0.4615], ["Ge", 0.2477, 0.2265, 0.4548], ["Ge", 0.035, 0.5236, 0.4556], ["Ge", 0.218, 0.7559, 0.4642], ["Ge", 0.5245, 0.0215, 0.457], ["Ge", 0.7288, 0.2404, 0.4569], ["Ge", 0.5191, 0.5168, 0.4494], ["Ge", 0.7356, 0.7432, 0.4453], ["Ge", 0.1417, 0.3796, 0.4105], ["Ge", 0.3807, 0.1179, 0.4087], ["Ge", 0.1247, 0.8827, 0.4098], ["Ge", 0.3635, 0.6371, 0.415], ["Ge", 0.6272, 0.3734, 0.4056], ["Ge", 0.8817, 0.1295, 0.4155], ["Ge", 0.6275, 0.8905, 0.4061], ["Ge", 0.8824, 0.6203, 0.4087], ["Ge", 0.0035, 0.2563, 0.3665], ["Ge", 0.2526, 0.9993, 0.3632], ["Ge", 0.0013, 0.7527, 0.3641], ["Ge", 0.2573, 0.5059, 0.3639], ["Ge", 0.4979, 0.2488, 0.3629], ["Ge", 0.7604, 0.0086, 0.3638], ["Ge", 0.4968, 0.7549, 0.3656], ["Ge", 0.7545, 0.5004, 0.3625], ["Ge", 0.125, 0.125, 0.3172], ["Ge", 0.375, 0.375, 0.3172], ["Ge", 0.125, 0.625, 0.3172], ["Ge", 0.375, 0.875, 0.3172], ["Ge", 0.625, 0.125, 0.3172], ["Ge", 0.875, 0.375, 0.3172], ["Ge", 0.625, 0.625, 0.3172], ["Ge", 0.875, 0.875, 0.3172], ["Ge", 0.0, 0.0, 0.2719], ["Ge", 0.25, 0.25, 0.2719], ["Ge", 0.0, 0.5, 0.2719], ["Ge", 0.25, 0.75, 0.2719], ["Ge", 0.5, 0.0, 0.2719], ["Ge", 0.75, 0.25, 0.2719], ["Ge", 0.5, 0.5, 0.2719], ["Ge", 0.75, 0.75, 0.2719], ["Ge", 0.125, 0.375, 0.2266], ["Ge", 0.375, 0.125, 0.2266], ["Ge", 0.125, 0.875, 0.2266], ["Ge", 0.375, 0.625, 0.2266], ["Ge", 0.625, 0.375, 0.2266], ["Ge", 0.875, 0.125, 0.2266], ["Ge", 0.625, 0.875, 0.2266], ["Ge", 0.875, 0.625, 0.2266], ["Ge", 0.0, 0.25, 0.1813], ["Ge", 0.25, 0.0, 0.1813], ["Ge", 0.0, 0.75, 0.1813], ["Ge", 0.25, 0.5, 0.1813], ["Ge", 0.5, 0.25, 0.1813], ["Ge", 0.75, 0.0, 0.1813], ["Ge", 0.5, 0.75, 0.1813], ["Ge", 0.75, 0.5, 0.1813], ["Ge", 0.125, 0.125, 0.136], ["Ge", 0.375, 0.375, 0.136], ["Ge", 0.125, 0.625, 0.136], ["Ge", 0.375, 0.875, 0.136], ["Ge", 0.625, 0.125, 0.136], ["Ge", 0.875, 0.375, 0.136], ["Ge", 0.625, 0.625, 0.136], ["Ge", 0.875, 0.875, 0.136], ["Ge", 0.0027, 0.9976, 0.0893], ["Ge", 0.248, 0.2524, 0.0886], ["Ge", 0.0002, 0.5029, 0.0885], ["Ge", 0.2471, 0.7552, 0.0913], ["Ge", 0.5062, 0.9932, 0.0888], ["Ge", 0.7515, 0.249, 0.0922], ["Ge", 0.4987, 0.5032, 0.0888], ["Ge", 0.7575, 0.7453, 0.0872], ["Ge", 0.1329, 0.39, 0.0413], ["Ge", 0.3715, 0.1167, 0.0468], ["Ge", 0.1461, 0.8929, 0.0442], ["Ge", 0.3744, 0.6381, 0.0446], ["Ge", 0.6305, 0.3732, 0.0475], ["Ge", 0.8818, 0.1347, 0.046], ["Ge", 0.6473, 0.8812, 0.04], ["Ge", 0.881, 0.6216, 0.0383], ["Ge", 0.0026, 0.2631, 0.0007], ["Ge", 0.3136, 0.9892, 0.9833], ["Ge", 0.0185, 0.7646, 0.0023], ["Ge", 0.228, 0.5499, 0.9931], ["Ge", 0.5024, 0.2428, 0.0061], ["Ge", 0.7359, 0.0513, 0.9946], ["Ge", 0.508, 0.7579, 0.9986], ["Ge", 0.7758, 0.4564, 0.9969], ["O", 0.7662, 0.4737, 0.8202], ["O", 0.4201, 0.8773, 0.7797], ["O", 0.931, 0.2959, 0.7833], ["Ho", 0.9139, 0.0595, 0.7994], ["Ho", 0.6862, 0.3146, 0.6386], ["O", 0.9254, 0.095, 0.8739], ["O", 0.767, 0.047, 0.9381], ["O", 0.881, 0.876, 0.8083], ["O", 0.0038, 0.8665, 0.89], ["O", 0.585, 0.5516, 0.8744], ["Ti", 0.3105, 0.3796, 0.8064], ["Ho", 0.8314, 0.7765, 0.7497], ["O", 0.2609, 0.1199, 0.5895], ["O", 0.0761, 0.7835, 0.583], ["Ho", 0.208, 0.0479, 0.6643], ["Ho", 0.9361, 0.7637, 0.5329], ["Ho", 0.4547, 0.2778, 0.7149], ["O", 0.3425, 0.6583, 0.5762], ["Ho", 0.6374, 0.5627, 0.6997], ["O", 0.8257, 0.8477, 0.5855], ["O", 0.1138, 0.3556, 0.9083], ["O", 0.2589, 0.8634, 0.6832], ["O", 0.8904, 0.3582, 0.9778], ["O", 0.768, 0.7783, 0.4982], ["Ho", 0.6745, 0.5934, 0.5322], ["Ti", 0.6409, 0.0253, 0.7104], ["Ho", 0.552, 0.3062, 0.5394], ["O", 0.6153, 0.2038, 0.8914], ["O", 0.63, 0.1889, 0.6909], ["O", 0.7727, 0.3934, 0.6962], ["Ho", 0.0999, 0.2639, 0.7453], ["Ho", 0.8901, 0.4041, 0.5475], ["Ti", 0.981, 0.274, 0.6252], ["O", 0.0144, 0.4269, 0.4974], ["Ho", 0.4497, 0.537, 0.6126], ["Ho", 0.3083, 0.7494, 0.9237], ["O", 0.1856, 0.1222, 0.8806], ["Ho", 0.0355, 0.259, 0.8552], ["O", 0.8217, 0.0976, 0.7378], ["O", 0.0981, 0.141, 0.802], ["O", 0.852, 0.3143, 0.8843], ["Ho", 0.4363, 0.7928, 0.7144], ["O", 0.0873, 0.1716, 0.967], ["O", 0.5345, 0.4152, 0.6693], ["Ho", 0.7439, 0.0301, 0.5897], ["O", 0.2097, 0.6958, 0.8671], ["O", 0.7544, 0.9748, 0.6579], ["Ho", 0.0684, 0.018, 0.9222], ["O", 0.0037, 0.9502, 0.5106], ["O", 0.2973, 0.542, 0.9399], ["O", 0.3676, 0.0931, 0.9449], ["O", 0.5285, 0.6372, 0.7477], ["O", 0.602, 0.1765, 0.5921], ["O", 0.863, 0.5873, 0.5436], ["O", 0.9485, 0.869, 0.7059], ["Ho", 0.2673, 0.0508, 0.82], ["O", 0.6681, 0.8844, 0.7424], ["O", 0.2537, 0.834, 0.5104], ["O", 0.8016, 0.5864, 0.7435], ["Ho", 0.3354, 0.7279, 0.8114], ["Ho", 0.2094, 0.5436, 0.713], ["O", 0.6928, 0.472, 0.9496], ["Ho", 0.5835, 0.9252, 0.8065], ["O", 0.0403, 0.4499, 0.7264], ["Ho", 0.654, 0.7963, 0.6301], ["O", 0.2147, 0.9116, 0.948], ["O", 0.931, 0.8617, 0.9717], ["O", 0.432, 0.3268, 0.9655], ["Ho", 0.4344, 0.8148, 0.5512], ["O", 0.6671, 0.4276, 0.5772], ["Ho", 0.9156, 0.5324, 0.6819], ["O", 0.2814, 0.3746, 0.7421], ["O", 0.0591, 0.2266, 0.673], ["O", 0.7568, 0.3088, 0.5065], ["O", 0.6413, 0.8962, 0.8834], ["O", 0.0683, 0.6623, 0.669], ["O", 0.8501, 0.1803, 0.6229], ["O", 0.7929, 0.6824, 0.663], ["Ho", 0.5003, 0.4831, 0.9299], ["O", 0.2999, 0.5629, 0.6551], ["O", 0.5723, 0.3521, 0.7726], ["O", 0.0472, 0.9873, 0.6277], ["Ho", 0.229, 0.7261, 0.625], ["Ho", 0.5395, 0.2074, 0.8232], ["Ho", 0.8, 0.5095, 0.8855], ["Ho", 0.9371, 0.5037, 0.7877], ["O", 0.5786, 0.6896, 0.5759], ["O", 0.3195, 0.9013, 0.5981], ["O", 0.5755, 0.935, 0.5893], ["O", 0.1508, 0.3986, 0.8165], ["O", 0.18, 0.8753, 0.8052], ["O", 0.7553, 0.6966, 0.9023], ["Ho", 0.5373, 0.0391, 0.9149], ["Ho", 0.2713, 0.2548, 0.9229], ["O", 0.0495, 0.2867, 0.5737], ["O", 0.4374, 0.7711, 0.8738], ["O", 0.7422, 0.1502, 0.8246], ["O", 0.3656, 0.154, 0.6743], ["O", 0.9086, 0.416, 0.6233], ["Ti", 0.6014, 0.7274, 0.8783], ["Ho", 0.749, 0.2746, 0.7514], ["O", 0.376, 0.5262, 0.8109], ["O", 0.9844, 0.565, 0.8566], ["O", 0.5978, 0.1298, 0.983], ["O", 0.0919, 0.6612, 0.4804], ["Ho", 0.0379, 0.7628, 0.8357], ["Ho", 0.128, 0.8367, 0.7358], ["Ho", 0.8271, 0.8683, 0.9105], ["O", 0.3307, 0.2727, 0.4991], ["O", 0.5276, 0.6857, 0.6622], ["Ho", 0.95, 0.8034, 0.6385], ["O", 0.48, 0.9434, 0.5004], ["O", 0.0118, 0.6898, 0.7706], ["O", 0.4592, 0.0468, 0.8496], ["Ho", 0.9283, 0.0546, 0.683], ["O", 0.5758, 0.0939, 0.7632], ["O", 0.524, 0.9543, 0.6788], ["Ho", 0.2452, 0.2876, 0.5607], ["Ho", 0.1585, 0.9599, 0.5623], ["Ti", 0.7777, 0.1787, 0.8823], ["O", 0.5101, 0.674, 0.9502], ["O", 0.3497, 0.3586, 0.8694], ["Ho", 0.4527, 0.0632, 0.6185], ["O", 0.1303, 0.668, 0.9733], ["O", 0.2713, 0.6978, 0.7455], ["O", 0.1436, 0.1258, 0.4813], ["O", 0.4313, 0.8806, 0.9711], ["O", 0.4063, 0.3629, 0.5811], ["Ho", 0.589, 0.5369, 0.8026], ["O", 0.1041, 0.0468, 0.7229], ["O", 0.3576, 0.2204, 0.7957], ["Ho", 0.1688, 0.5093, 0.8775], ["O", 0.6102, 0.1468, 0.479], ["O", 0.5263, 0.4725, 0.5032], ["O", 0.6267, 0.6327, 0.4606], ["O", 0.6281, 0.731, 0.8221]]}, "structure_after_r2scan": {"lattice_angstrom": [[11.361, 0.0, 0.0], [0.0, 11.361, 0.0], [0.0, 0.0, 31.336]], "sites_fractional": [["Ge", 0.0302, 0.0211, 0.4597], ["Ge", 0.2459, 0.2259, 0.4535], ["Ge", 0.0345, 0.5218, 0.4545], ["Ge", 0.215, 0.7529, 0.4626], ["Ge", 0.5219, 0.0191, 0.4585], ["Ge", 0.7205, 0.245, 0.4579], ["Ge", 0.5173, 0.517, 0.4483], ["Ge", 0.7282, 0.7409, 0.4462], ["Ge", 0.139, 0.3788, 0.4095], ["Ge", 0.3795, 0.1155, 0.4089], ["Ge", 0.1238, 0.8819, 0.4089], ["Ge", 0.362, 0.6349, 0.4148], ["Ge", 0.6239, 0.3746, 0.405], ["Ge", 0.8752, 0.1303, 0.417], ["Ge", 0.6241, 0.8885, 0.4065], ["Ge", 0.8774, 0.6204, 0.4097], ["Ge", 0.0005, 0.2537, 0.3663], ["Ge", 0.2518, 0.9984, 0.3623], ["Ge", 0.9993, 0.7507, 0.3638], ["Ge", 0.2563, 0.5043, 0.363], ["Ge", 0.4967, 0.2469, 0.3623], ["Ge", 0.7579, 0.0068, 0.3638], ["Ge", 0.4952, 0.753, 0.3651], ["Ge", 0.7531, 0.5, 0.3621], ["Ge", 0.125, 0.125, 0.3172], ["Ge", 0.375, 0.375, 0.3172], ["Ge", 0.125, 0.625, 0.3172], ["Ge", 0.375, 0.875, 0.3172], ["Ge", 0.625, 0.125, 0.3172], ["Ge", 0.875, 0.375, 0.3172], ["Ge", 0.625, 0.625, 0.3172], ["Ge", 0.875, 0.875, 0.3172], ["Ge", 0.0, 0.0, 0.2719], ["Ge", 0.25, 0.25, 0.2719], ["Ge", 0.0, 0.5, 0.2719], ["Ge", 0.25, 0.75, 0.2719], ["Ge", 0.5, 0.0, 0.2719], ["Ge", 0.75, 0.25, 0.2719], ["Ge", 0.5, 0.5, 0.2719], ["Ge", 0.75, 0.75, 0.2719], ["Ge", 0.125, 0.375, 0.2266], ["Ge", 0.375, 0.125, 0.2266], ["Ge", 0.125, 0.875, 0.2266], ["Ge", 0.375, 0.625, 0.2266], ["Ge", 0.625, 0.375, 0.2266], ["Ge", 0.875, 0.125, 0.2266], ["Ge", 0.625, 0.875, 0.2266], ["Ge", 0.875, 0.625, 0.2266], ["Ge", 0.0, 0.25, 0.1813], ["Ge", 0.25, 0.0, 0.1813], ["Ge", 0.0, 0.75, 0.1813], ["Ge", 0.25, 0.5, 0.1813], ["Ge", 0.5, 0.25, 0.1813], ["Ge", 0.75, 0.0, 0.1813], ["Ge", 0.5, 0.75, 0.1813], ["Ge", 0.75, 0.5, 0.1813], ["Ge", 0.125, 0.125, 0.136], ["Ge", 0.375, 0.375, 0.136], ["Ge", 0.125, 0.625, 0.136], ["Ge", 0.375, 0.875, 0.136], ["Ge", 0.625, 0.125, 0.136], ["Ge", 0.875, 0.375, 0.136], ["Ge", 0.625, 0.625, 0.136], ["Ge", 0.875, 0.875, 0.136], ["Ge", 0.9996, 0.9997, 0.0893], ["Ge", 0.2498, 0.2514, 0.0885], ["Ge", 0.0007, 0.4995, 0.0895], ["Ge", 0.2463, 0.7555, 0.0914], ["Ge", 0.5016, 0.9985, 0.0885], ["Ge", 0.7477, 0.2506, 0.0918], ["Ge", 0.5, 0.4999, 0.0887], ["Ge", 0.7522, 0.7479, 0.0873], ["Ge", 0.1291, 0.3826, 0.0408], ["Ge", 0.3649, 0.1154, 0.0437], ["Ge", 0.1368, 0.8877, 0.0437], ["Ge", 0.3724, 0.634, 0.0455], ["Ge", 0.6233, 0.366, 0.0441], ["Ge", 0.8726, 0.1322, 0.0453], ["Ge", 0.6373, 0.8844, 0.0393], ["Ge", 0.8752, 0.6153, 0.0415], ["Ge", 0.9931, 0.2599, 0.0001], ["Ge", 0.2784, 0.9846, 0.9837], ["Ge", 0.0105, 0.7514, 0.0062], ["Ge", 0.227, 0.5454, 0.9945], ["Ge", 0.4957, 0.2336, 0.0005], ["Ge", 0.7276, 0.0499, 0.9926], ["Ge", 0.4912, 0.7671, 0.0001], ["Ge", 0.7744, 0.4556, 0.9975], ["O", 0.7322, 0.491, 0.8178], ["O", 0.399, 0.8578, 0.7708], ["O", 0.9021, 0.3015, 0.7829], ["Ho", 0.8881, 0.0502, 0.7993], ["Ho", 0.6638, 0.2994, 0.638], ["O", 0.9032, 0.0992, 0.8691], ["O", 0.7866, 0.0407, 0.9398], ["O", 0.8738, 0.8668, 0.7981], ["O", 0.9604, 0.868, 0.8853], ["O", 0.547, 0.5467, 0.8795], ["Ti", 0.2902, 0.3616, 0.7966], ["Ho", 0.8221, 0.7693, 0.7406], ["O", 0.2585, 0.1068, 0.5826], ["O", 0.0706, 0.7749, 0.5791], ["Ho", 0.2002, 0.0201, 0.6632], ["Ho", 0.924, 0.7609, 0.531], ["Ho", 0.4356, 0.243, 0.7154], ["O", 0.3393, 0.6451, 0.5777], ["Ho", 0.6081, 0.525, 0.7079], ["O", 0.8206, 0.8431, 0.5845], ["O", 0.1174, 0.3571, 0.9], ["O", 0.2347, 0.8391, 0.6817], ["O", 0.8876, 0.3605, 0.977], ["O", 0.7662, 0.7939, 0.4959], ["Ho", 0.661, 0.5674, 0.5339], ["Ti", 0.6171, 0.0018, 0.7035], ["Ho", 0.5209, 0.2987, 0.5394], ["O", 0.5898, 0.1689, 0.8884], ["O", 0.6107, 0.1673, 0.6874], ["O", 0.7502, 0.376, 0.6965], ["Ho", 0.0646, 0.2605, 0.7439], ["Ho", 0.8963, 0.4009, 0.5436], ["Ti", 0.9539, 0.2604, 0.6236], ["O", 0.0282, 0.4267, 0.4983], ["Ho", 0.4474, 0.5253, 0.6145], ["Ho", 0.2652, 0.7478, 0.9253], ["O", 0.1568, 0.1175, 0.8768], ["Ho", 0.0103, 0.259, 0.8528], ["O", 0.8239, 0.0973, 0.736], ["O", 0.0634, 0.1344, 0.7989], ["O", 0.8215, 0.3108, 0.8806], ["Ho", 0.4065, 0.7492, 0.7096], ["O", 0.0623, 0.1714, 0.9618], ["O", 0.513, 0.3905, 0.6696], ["Ho", 0.7231, 0.0147, 0.5889], ["O", 0.1812, 0.6946, 0.8666], ["O", 0.7333, 0.9612, 0.6581], ["Ho", 0.0333, 0.0192, 0.919], ["O", 0.006, 0.9424, 0.5081], ["O", 0.2975, 0.5454, 0.9424], ["O", 0.3381, 0.0858, 0.9445], ["O", 0.4932, 0.6104, 0.7513], ["O", 0.5822, 0.1639, 0.5891], ["O", 0.8508, 0.5812, 0.5407], ["O", 0.9456, 0.8589, 0.7002], ["Ho", 0.2329, 0.0502, 0.8162], ["O", 0.6582, 0.8767, 0.7409], ["O", 0.2555, 0.8241, 0.5098], ["O", 0.7856, 0.5815, 0.7353], ["Ho", 0.3191, 0.7274, 0.8124], ["Ho", 0.1833, 0.5425, 0.7111], ["O", 0.6971, 0.4805, 0.9494], ["Ho", 0.5528, 0.9157, 0.7987], ["O", 0.0163, 0.445, 0.7247], ["Ho", 0.6507, 0.7756, 0.6297], ["O", 0.1796, 0.9137, 0.9452], ["O", 0.9206, 0.8336, 0.9723], ["O", 0.4288, 0.3189, 0.9592], ["Ho", 0.4302, 0.803, 0.5511], ["O", 0.6256, 0.422, 0.5803], ["Ho", 0.8918, 0.5178, 0.677], ["O", 0.2641, 0.3721, 0.7369], ["O", 0.0212, 0.2237, 0.6739], ["O", 0.7527, 0.3215, 0.5061], ["O", 0.6223, 0.8868, 0.8884], ["O", 0.0583, 0.6315, 0.6611], ["O", 0.831, 0.1583, 0.6211], ["O", 0.8031, 0.681, 0.6571], ["Ho", 0.5028, 0.496, 0.9409], ["O", 0.3141, 0.5917, 0.6648], ["O", 0.5448, 0.3452, 0.7724], ["O", 0.0434, 0.9805, 0.6248], ["Ho", 0.2198, 0.7149, 0.6221], ["Ho", 0.5049, 0.1951, 0.8221], ["Ho", 0.7857, 0.5076, 0.882], ["Ho", 0.9049, 0.5014, 0.7826], ["O", 0.5723, 0.6764, 0.5758], ["O", 0.3097, 0.887, 0.5977], ["O", 0.5626, 0.9166, 0.5901], ["O", 0.1339, 0.3709, 0.8097], ["O", 0.1613, 0.8697, 0.8057], ["O", 0.7349, 0.688, 0.8927], ["Ho", 0.4934, 0.014, 0.9097], ["Ho", 0.2667, 0.2469, 0.9134], ["O", 0.0373, 0.2808, 0.5749], ["O", 0.4059, 0.7814, 0.8817], ["O", 0.7179, 0.1498, 0.8203], ["O", 0.3513, 0.1336, 0.6699], ["O", 0.8723, 0.3976, 0.6194], ["Ti", 0.568, 0.7264, 0.881], ["Ho", 0.7239, 0.253, 0.7513], ["O", 0.3249, 0.5166, 0.8171], ["O", 0.9682, 0.5515, 0.8501], ["O", 0.588, 0.1171, 0.9771], ["O", 0.0881, 0.6607, 0.4778], ["Ho", 0.0108, 0.7583, 0.8335], ["Ho", 0.113, 0.8326, 0.7375], ["Ho", 0.8023, 0.8465, 0.9182], ["O", 0.3288, 0.2659, 0.4991], ["O", 0.5424, 0.6565, 0.6652], ["Ho", 0.9504, 0.7897, 0.6347], ["O", 0.4804, 0.9413, 0.5027], ["O", 0.9929, 0.6831, 0.7673], ["O", 0.427, 0.0291, 0.844], ["Ho", 0.9173, 0.0426, 0.6805], ["O", 0.5528, 0.0866, 0.7594], ["O", 0.5007, 0.9261, 0.6763], ["Ho", 0.2277, 0.2749, 0.5573], ["Ho", 0.1523, 0.9482, 0.5597], ["Ti", 0.7529, 0.1706, 0.8784], ["O", 0.527, 0.6856, 0.9536], ["O", 0.3565, 0.3055, 0.8545], ["Ho", 0.4349, 0.0498, 0.614], ["O", 0.1249, 0.6621, 0.9769], ["O", 0.2436, 0.685, 0.7491], ["O", 0.1387, 0.1275, 0.4794], ["O", 0.3932, 0.8703, 0.9724], ["O", 0.3793, 0.3589, 0.5811], ["Ho", 0.5446, 0.522, 0.8096], ["O", 0.0977, 0.0351, 0.7195], ["O", 0.3316, 0.1971, 0.7816], ["Ho", 0.1585, 0.5055, 0.8635], ["O", 0.6031, 0.1507, 0.4797], ["O", 0.5156, 0.4606, 0.5007], ["O", 0.6228, 0.6307, 0.4647], ["O", 0.5603, 0.724, 0.8236]]}, "definitions": "The barrier for holes is the channel's valence edge less the insulator's, and that for electrons is the insulator's conduction edge less the channel's. By our own rule, the glass's valence edge passes over one filled level for every 20 anions, which in oxides usually puts it 0.2 to 0.7 eV under the highest, and with nitrogen can put it further. Its conduction edge passes over up to as many empty levels that are spread over fewer than ten atoms.", "run_times": ["r²SCAN and HSE06 on the channel's crystal in our DFT code (8 atoms): 44 s on 16 vCPUs (Intel Xeon).", "melt, quench and vibrations of the glass with PET-MAD, 6 runs (102 atoms): 1,034 to 1,215 s each on 4 vCPUs (Intel Xeon).", "r²SCAN relaxation of the glass in our DFT code, 6 runs (102 atoms): 118 to 416 s each on 16 vCPUs (AMD EPYC, Intel Xeon).", "levels of the glass in our DFT code, once with HSE06 and twice with dielectric-dependent PBE0, 6 runs (102 atoms): 356 to 651 s each on 16 vCPUs (AMD EPYC, Intel Xeon).", "melt and quench of the insulator on the channel with PET-MAD, 10 runs (224 atoms): 437 to 1,447 s each on 16 vCPUs (AMD EPYC, Intel Xeon).", "r²SCAN relaxation of the stack in our DFT code, 10 runs (224 atoms): 408 to 988 s each on 16 vCPUs (AMD EPYC, Intel Xeon)."]}